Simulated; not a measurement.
{"formula": "Ga3VO7", "space_group": "R3m", "property": "band gap under pressure", "method": {"name": "r²SCAN, from cells of slightly less and more volume with the shape and atoms relaxed, at 0 K", "program": "dft", "known_error": "In our tests of r²SCAN on nine mostly stiff crystals without moments, the gap's dE/d ln V was on average 1.0 eV from the measured one and its dE/dP 7 meV per GPa, though a soft crystal's error per GPa can be many times that."}, "notes": ["The remaining notes are on the crystal's structure and ground state.", "In our tests on thirteen oxides of pentavalent V, the gap in r²SCAN was from 13% narrower than the measured one to 30% wider, and more often wider."], "structure": {"cell": {"a": 8.074, "c": 6.941}, "sites": [["Ga", "9b", 0.1253, 0.8747, 0], ["V", "3a", 0, 0, 0.594], ["O", "3a", 0, 0, 0.8521], ["O", "9b", 0.2031, 0.7969, 0.774], ["O", "9b", 0.2201, 0.7799, 0.1869]], "relaxed_in": "r²SCAN", "starting_structure": "a calculated one, made by putting other elements into a structure from the Materials Project or the Crystallography Open Database and relaxing it with the learned potential PET-OMat"}, "values": {"gap_slope_with_pressure_meV_per_GPa": 7.2, "gap_slope_with_log_volume_eV": -1.1, "least_direct_gap_slope_with_log_volume_eV": -1.18, "hydrostatic_bulk_modulus_GPa": 152}, "ground_state": {"method": "r²SCAN", "program": "dft", "energy_above_hull_meV_per_atom": 22, "band_gap_eV": 3.72, "magnetic_order": "none"}, "notes_on_the_results": {"notes": ["With 2% less and more volume (steps of 0.02 in ln V), and the shape and atoms relaxed, the pressure changes by +3.15 and −2.92 GPa, which is a bulk modulus of 152 GPa. Each 1% of volume changes a by 0.39% and c by 0.23%.", "The r²SCAN gap changes by +21 meV when squeezed and by −23 meV when stretched, so dE/d ln V is −1.10 eV and dE/dP is 7.2 meV per GPa.", "The least direct gap changes by +22 meV when squeezed and by −25 meV when stretched, so its dE/d ln V is −1.18 eV and its dE/dP is 7.8 meV per GPa."]}, "run_times": {"this_property": ["r²SCAN relaxation in a fixed cell, 5 runs (11 atoms, 7×7×7 k-mesh): from 7 s (3 steps) to 16 s (6 steps) on 16 vCPUs (AMD EPYC), summing to 53 s.", "r²SCAN single point with band energies, 3 runs (11 atoms): from 10 s (100 k-points, bands at 47 k-points) to 10 s (80 k-points, bands at 41 k-points) on 4 vCPUs (AMD EPYC), summing to 30 s.", "Together these used 16 vCPU-minutes."]}}